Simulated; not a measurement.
{"formula": "Dy2O3", "space_group": "Ia-3", "property": "the band gap in LAK, TASK, mTASK or HLE17, semilocal stand-ins for a hybrid", "method": {"name": "a meta-GGA made for gaps, starting from the crystal as relaxed in r²SCAN", "program": "VASP 6.6.1", "settings": {"functional": "HLE17"}, "run_in": "HLE17", "in_general": "Each meta-GGA is self-consistent on the ground state's structure and magnetic order, without spin–orbit coupling. Against measured gaps, our mean signed errors for s–p semiconductors and for insulators over 4.5 eV were: TASK +0.1 and −0.5 eV, mTASK +0.4 and +0.5, LAK −0.2 and −2.4, HLE17 −0.3 and −1.7, and r²SCAN −0.6 and −2.5. All were low for oxides with empty d shells, and TASK averaged −0.7 in oxides and fluorides. VASP gives the levels, and our own scripts find the band edges. Any check in GPAW calls Libxc through a wrapper of our own for LAK and HLE17, and makes some of its PAW files afresh.", "caveats": ["HLE17's authors scaled its exchange and correlation empirically, partly to match semiconductors' measured band gaps, and this crystal may have been among those used.", "Our PAW files hold the 4f electrons of Dy in the core, as those of a trivalent ion, so its 4f moments and levels are left out unless a method treats that shell by name."]}, "values": {"band_gap_in_HLE17_in_eV": 5.36, "excess_of_the_least_direct_gap_over_the_band_gap_in_HLE17_in_eV": 0.02}, "structure": {"cell": {"a": 10.598}, "sites": [["Dy", "8a", 0, 0, 0], ["Dy", "24d", 0.2825, 0, 0.25], ["O", "48e", 0.0986, 0.141, 0.6295]], "relaxed_in": "r²SCAN", "starting_structure": "a calculated one from the Materials Project"}, "notes_on_the_results": {"notes": ["Band gap in HLE17, by VASP, on the structure that r²SCAN gave: 5.36 eV, indirect, from a point near k = (0.4, 0, 0) to Γ. At their nearest, the two edges' k-points lie 0.24 Å⁻¹ apart. The least direct gap is 5.37 eV, at Γ. Here k is in the reciprocal axes of the conventional cell.", "Band gap in r²SCAN itself, by our DFT code in the ground state: 4.50 eV, indirect, from a point near k = (0.5, 0, 0) to Γ."]}, "run_times": {"this_calculation": ["VASP, HLE17 ground state and band-edge search (40 atoms, 3×3×3 k-mesh): 12 min on 16 vCPUs (AMD EPYC)."]}}